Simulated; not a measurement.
{"formula": "HfSe", "space_group": "P-6m2", "property": "relaxed structure and formation energy", "method": {"name": "r²SCAN", "program": "dft", "known_error": "On compounds other than oxides and halides in our tests, it missed measured formation enthalpies by 0.06 eV per atom and volumes by 1.6% on average. Its competing phases and elements may have used any of our builds. Put on one zero, their energies agreed within 0.13 meV per atom in nine of ten, but about one magnetic run in fifty ended in another state."}, "notes": ["A learned potential took the relaxation's first steps, and DFT finished it. No distortion of lower symmetry was looked for, except any that an order of spins or orbitals brings, so the crystal may be unstable against one.", "The hull is built from a list of measured and predicted phases of these elements, in the same method. Most of those were relaxed by a learned potential and then loosely by DFT, which in a few left the potential's cell as it was.", "In our tests the cohesive energies of 22 transition metals missed by 0.4 eV per atom on average, and a compound carries its elements' errors in proportion.", "The states at the Fermi level are averaged over about 0.1 eV.", "The formation energy is relative to hcp Hf and trigonal Se."], "structure": {"cell": {"a": 3.515, "c": 3.613}, "sites": [["Hf", "1a", 0, 0, 0], ["Se", "1d", "1/3", "2/3", 0.5]], "relaxed_in": "r²SCAN", "before_relaxation": {"source": "a calculated one from the Alexandria database", "space_group": "P-6m2", "cell": {"a": 3.515, "c": 3.639}, "sites": [["Hf", "1a", 0, 0, 0], ["Se", "1d", "1/3", "2/3", 0.5]]}}, "values": {"formation_energy_eV_per_atom": -1.331, "energy_above_hull_meV_per_atom": 0, "cohesive_energy_eV_per_atom": 5.78, "band_gap_eV": 0.0, "states_at_fermi_level_per_eV_per_atom": 0.06, "unenhanced_sommerfeld_coefficient_mJ_per_K2_per_mol_of_atoms": 0.15, "density_g_per_cm3": 11.06, "volume_Å3_per_atom": 19.33, "magnetic_order": "none", "formation_energy_with_spin_orbit_eV_per_atom": -1.329, "band_gap_with_spin_orbit_eV": 0.0, "states_at_fermi_level_with_spin_orbit_per_eV_per_atom": null, "dimensions_of_bonding": 3, "is_polar": false, "nearest_neighbours_Å": {"Hf–Se": 2.72}, "neighbours": {"Hf": "6 Se at 2.72 Å and 8 Hf (6 at 3.52 and 2 at 3.61 Å) [HfSe₆ trigonal prism]", "Se": "6 Hf at 2.72 Å"}, "lowest_mixture_of_other_formulas": [{"formula": "Hf23Se25", "space_group": "P1", "share_of_atoms": 0.889, "formation_energy_eV_per_atom": -1.313, "structure_is_from": "the Materials Project"}, {"formula": "Hf2Se", "space_group": "P6_3/mmc", "share_of_atoms": 0.111, "formation_energy_eV_per_atom": -0.932, "structure_is_from": "the Materials Project"}], "energy_above_that_mixture_meV_per_atom": -61}, "notes_on_the_results": {"notes": ["The values with spin–orbit coupling rest on a further run, with no atom moved. All the others leave it out. The states vary steeply with energy near the Fermi level, so their average can be far from the density at that level itself.", "Through its 6 Se, Hf shares faces with 2 Hf, edges with 6 Hf, and corners with 12 Hf (Hf–Se–Hf 136°).", "Learned potentials relaxed some other structures of this formula and put them higher, and DFT didn't calculate them. The nearest are in space groups Pnma and P6_3/mmc, and are estimated to lie about 110 and 135 meV per atom higher.", "The relaxed crystal is itself among the listed phases, one built by analogy with a form of ZrSe.", "No lower state came from starting with parallel spins.", "It has no gap, as the valence and conduction bands overlap, by at least 0.23 eV.", "With spin–orbit coupling it has no gap, as the valence and conduction bands overlap by at least 0.08 eV. Without it there is none, as they overlap by at least 0.23 eV. The two overlaps come from different k-points, so a change in them needn't all be the coupling's."]}, "run_times": {"relaxation_and_ground_state": ["The learned potential PET-MAD, first guess at the structure, which DFT may not use (2 atoms): 13 s on 4 vCPUs (AMD EPYC).", "r²SCAN single point, 4 runs (2 atoms): from 6 s (12×12×12 k-mesh, light settings) to 10 s (12×12×12 k-mesh, spin-polarised, light settings) on 4 vCPUs, summing to 32 s.", "r²SCAN relaxation, 2 runs (2 atoms): 13 s (14×14×14 k-mesh, 5 steps) and 20 s (6,498 k-points, 4 steps) on 4 vCPUs (AMD EPYC).", "r²SCAN single point with band energies, 4 runs (2 atoms, 11×11×11 k-mesh): from 5 s (bands at 23 k-points) to 11 s (bands at 1,296 k-points) on 4 vCPUs (Intel Xeon), summing to 30 s.", "r²SCAN single point with density of states (2 atoms, 16×16×16 k-mesh): 15 s on 4 vCPUs (Intel Xeon).", "r²SCAN+SOC single point with density of states (2 atoms, 16×16×16 k-mesh): 10 s on 16 vCPUs (AMD EPYC).", "r²SCAN+SOC single point with band energies (2 atoms, 16×16×16 k-mesh, bands at 11 k-points): 31 s on 4 vCPUs (Intel Xeon).", "Together these used 13 vCPU-minutes."]}}